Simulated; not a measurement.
{"formula": "CaPbIn2O6", "space_group": "R3", "property": "relaxed structure and formation energy", "method": {"name": "r²SCAN", "program": "dft", "known_error": "On oxides and halides in our tests, it missed measured formation enthalpies by 0.07 eV per atom and volumes by 1% on average. Its competing phases and elements may have used any of our builds. Put on one zero, their energies agreed within 0.13 meV per atom in nine of ten, but about one magnetic run in fifty ended in another state."}, "notes": ["A learned potential took the relaxation's first steps, and DFT finished it. No distortion of lower symmetry was looked for, except any that an order of spins or orbitals brings, so the crystal may be unstable against one.", "The values with spin–orbit coupling rest on a further run, with no atom moved. All the others leave it out. In our tests on four compounds of Pb, formation energies lay 0.12 eV per atom below measured enthalpies on average without the coupling, and 0.03 below with it.", "The hull is built from a list of measured and predicted phases of these elements, in the same method. Most of those were relaxed by a learned potential and then loosely by DFT, which in a few left the potential's cell as it was.", "Without spin–orbit coupling, which lowers free atoms of Tl, Pb, Bi and Po, the cohesive energy is too high.", "A label such as In1 counts that element's sites, in the structure's order.", "The formation energy is relative to fcc Ca, fcc Pb, tetragonal In and O₂ molecules.", "Our list of phases has no other structure of this formula, so none was compared.", "The gap of an oxide of Zn, Cd, In or tetravalent Sn in r²SCAN is often half the real one."], "structure": {"cell": {"a": 5.619, "c": 14.823}, "sites": [["Ca", "3a", 0, 0, 0], ["Pb", "3a", 0, 0, 0.4906], ["In", "3a", 0, 0, 0.2805], ["In", "3a", 0, 0, 0.7816], ["O", "9b", 0.0072, 0.3084, 0.8823], ["O", "9b", 0.0299, 0.7295, 0.3861]], "relaxed_in": "r²SCAN", "before_relaxation": {"source": "a calculated one from the Alexandria database", "space_group": "R3", "cell": {"a": 5.691, "c": 15.043}, "sites": [["Ca", "3a", 0, 0, 0], ["Pb", "3a", 0, 0, 0.4906], ["In", "3a", 0, 0, 0.2807], ["In", "3a", 0, 0, 0.7818], ["O", "9b", 0.0065, 0.3072, 0.8832], ["O", "9b", 0.0279, 0.7275, 0.3867]]}}, "values": {"formation_energy_eV_per_atom": -1.882, "energy_above_hull_meV_per_atom": 25, "cohesive_energy_eV_per_atom": 4.56, "band_gap_eV": 1.52, "gap_is_direct": false, "least_direct_gap_eV": 1.62, "density_g_per_cm3": 7.04, "volume_Å3_per_atom": 13.51, "magnetic_order": "none", "formation_energy_with_spin_orbit_eV_per_atom": -1.856, "band_gap_with_spin_orbit_eV": 1.53, "least_direct_gap_with_spin_orbit_eV": 1.63, "dimensions_of_bonding": 3, "is_polar": true, "nearest_neighbours_Å": {"In–O": 2.12, "Pb–O": 2.17, "Ca–O": 2.28}, "neighbours": {"Ca": "6 O (3 at 2.28 and 3 at 2.45 Å) [CaO₆ octahedron, angles 75 to 109°]", "Pb": "6 O (3 at 2.17 and 3 at 2.24 Å) [PbO₆ octahedron, angles 77 to 105°]", "In1": "6 O (3 at 2.16 and 3 at 2.25 Å) [InO₆ octahedron, angles 77 to 102°]", "In2": "6 O (3 at 2.12 and 3 at 2.27 Å) [InO₆ octahedron, angles 82 to 102°]", "O1": "2 In at 2.16 and 2.27 Å, 1 Pb at 2.17 Å and 1 Ca at 2.45 Å", "O2": "2 In at 2.12 and 2.25 Å, 1 Pb at 2.24 Å and 1 Ca at 2.28 Å"}, "shortest_distances_of_other_pairs_Å": {"Pb–In": 3.11, "Ca–In": 3.24, "Ca–Pb": 4.0}, "lowest_mixture_of_other_formulas": [{"formula": "In2O3", "space_group": "Ia-3", "share_of_atoms": 0.5, "formation_energy_eV_per_atom": -1.851, "structure_is_from": "the Materials Project"}, {"formula": "CaPbO3", "space_group": "R-3", "share_of_atoms": 0.5, "formation_energy_eV_per_atom": -1.964, "structure_is_from": "OQMD"}], "energy_above_that_mixture_meV_per_atom": 25}, "notes_on_the_results": {"notes": ["Through its 6 O, Ca shares a face with 1 In, edges with 3 In, and corners with 6 Pb and 3 In. Through its 6 O, Pb shares a face with 1 In, edges with 3 In, and corners with 6 Ca and 3 In. Through its 6 O, In1 shares a face with 1 Pb, edges with 3 Ca, and corners with 3 Pb and 6 In (In–O–In 133 to 139°). Through its 6 O, In2 shares a face with 1 Ca, edges with 3 Pb, and corners with 3 Ca and 6 In (In–O–In 133 to 139°).", "No moments survive from a start with parallel spins.", "The band gap is indirect, from a point near k = (0.27, 0.25, 0.27) to Γ. The least direct gap lies at Γ. Here k is in the reciprocal axes of the conventional cell."]}, "run_times": {"relaxation_and_ground_state": ["The learned potential PET-MAD, first guess at the structure, which DFT may not use (10 atoms): 15 s on 4 vCPUs (Intel Xeon).", "r²SCAN single point, 3 runs (10 atoms): from 9 s (4×4×4 k-mesh) to 18 s (7×7×7 k-mesh) on 4 vCPUs (Intel Xeon), summing to 41 s.", "r²SCAN relaxation (10 atoms, 4×4×4 k-mesh, 5 steps): 12 s on 4 vCPUs (Intel Xeon).", "r²SCAN single point with band energies, 3 runs (10 atoms, 4×4×4 k-mesh): from 9 s (bands at 19 k-points) to 28 s (bands at 89 k-points) on 4 vCPUs (Intel Xeon), summing to 50 s.", "r²SCAN+SOC single point with band energies (10 atoms, 4×4×4 k-mesh, bands at 9 k-points): 26 s on 4 vCPUs (Intel Xeon).", "Together these used 9.6 vCPU-minutes."]}}